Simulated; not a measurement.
{"formula": "ZnCr2Se4", "space_group": "Fd-3m", "property": "relaxed structure and ground state", "method": {"name": "r²SCAN", "program": "ABINIT 10.8.3", "in_general": "The crystal is relaxed with density functional theory in ABINIT, a plane-wave PAW code, using r²SCAN, a meta-GGA functional, with spin. DFT starts from a learned potential's guess (PET-MAD or PET-OMat) where that lies near the starting structure, and from the starting structure too where the guess goes far. A few collinear magnetic orders are tried wherever a moment survives, and the relaxation keeps the starting symmetry unless such an order lowers it. All this is at 0 K, for perfectly ordered crystals, without zero-point energy, spin–orbit coupling, a Hubbard U or long-range dispersion forces. ABINIT's PAW files are the JTH set, which was made with PBE."}, "values": {"volume_Å3_per_atom": 20.9, "density_g_per_cm3": 5.51, "formation_energy_eV_per_atom": -0.873, "band_gap_eV": 0.64, "least_direct_gap_eV": 0.74, "magnetic_order": "ferromagnetic", "net_spin_moment_μB_per_formula_unit": 6.0, "largest_atomic_spin_moment_μB": 2.92}, "structure": {"origin_choice": 2, "cell": {"a": 10.539}, "sites": [["Zn", "8a", 0.125, 0.125, 0.125], ["Cr", "16d", 0.5, 0.5, 0.5], ["Se", "32e", 0.2594, 0.2594, 0.2594]], "relaxed_in": "r²SCAN", "starting_structure": "a calculated one from the Materials Project", "before_relaxation": {"space_group": "Fd-3m", "origin_choice": 2, "cell": {"a": 10.542}, "sites": [["Zn", "8a", 0.125, 0.125, 0.125], ["Cr", "16d", 0.5, 0.5, 0.5], ["Se", "32e", 0.2596, 0.2596, 0.2596]]}}, "notes_on_the_results": {"notes": ["Relaxed ZnCr₂Se₄: space group Fd-3m, 14 atoms in the primitive cell, 20.90 Å³ per atom, 5.51 g/cm³", "Neighbours: Zn has 4 Se at 2.45 Å [ZnSe₄ tetrahedron]. Cr has 6 Se at 2.54 Å [CrSe₆ octahedron, angles 85 to 95°]. Se has 1 Zn at 2.45 Å and 3 Cr at 2.54 Å. The shortest Cr–Cr distance is 3.73 Å.", "Formation energy: −0.873 eV per atom, from hcp Zn (space group P6_3/mmc), antiferromagnetic bcc Cr (space group Im-3m) and trigonal Se (space group P3_121).", "Magnetism: ferromagnetic, with a net moment of 6.00 μB per formula unit (μ₀M = 0.478 T). The moments within atomic spheres, whose radii are about 0.4 of each atom's shortest bond and so grow with it, are Cr 2.92, Se −0.09 μB.", "This is the lowest state found from six collinear starts. On the structure relaxed from parallel spins, rougher runs with fewer k-points give the states these energies in meV per Cr, by the share of Cr–Cr pairs that are opposed: parallel, 0; 1/3 at 3.73 Å and 2/3 at 6.45 Å, +7.8; 1/4 at 3.73 Å and half at 6.45 Å, +9.1; 2/3 at 3.73 Å and 1/3 at 6.45 Å, +28. With each relaxed and with the full k-points, the best other state lies 10.4 meV per Cr higher. The gap depends on that small lead: on the k-points of the final runs in r²SCAN, the opposed order at +10.4 meV per Cr has a gap about 0.5 eV wider than this one's. The list leaves out further states, from +42 up.", "Band gap (r²SCAN): 0.64 eV, from the top of the valence bands at Γ in the majority spin to the bottom of the conduction bands at Γ in the other. The least direct gap within one spin is 0.74 eV, at Γ."]}, "run_times": {"this_calculation": ["ABINIT, r²SCAN single point, 11 runs: from 98 s (14 atoms, 3×3×3 k-mesh, light settings) to 27 min (28 atoms, 32 k-points, spin-polarised, light settings) on 16 vCPUs (AMD EPYC), summing to 2.3 h.", "The learned potential PET-OMat, finite-difference Hessian to precondition DFT's relaxation, 2 runs: 7 s (14 atoms) and 10 s (28 atoms) on 4 vCPUs.", "ABINIT, r²SCAN relaxation, 3 runs (spin-polarised, 3 steps): from 22 min (14 atoms, 4×4×4 k-mesh) to 30 min (28 atoms, 8 k-points) on 16 vCPUs (AMD EPYC), summing to 81 min.", "ABINIT, r²SCAN single point with band energies (14 atoms, 4×4×4 k-mesh, bands at 34 k-points, spin-polarised): 12 min on 16 vCPUs (AMD EPYC).", "Together these used 62 vCPU-hours."]}}